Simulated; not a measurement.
{"formula": "CaCu2Ga", "space_group": "P6_3/mmc", "property": "optical response and colour of a metal", "method": {"name": "r²SCAN", "program": "dft", "known_error": "In our tests on 21 metals, its reflectance near 633 nm missed the measured one by 4 percentage points in the median, but by 19 to 28 in copper, TiN and AuAl₂, and in an earlier test by 38 in VN."}, "notes": ["The spectrum is that of independent particles, without local fields or spin–orbit coupling. The free electrons' damping isn't calculated, but taken as 0.1 eV. The transitions between bands are smeared by 0.1 eV, and their lifetimes, which would smooth peaks and dips, are left out.", "A reflectance is a flat surface's at normal incidence, and the colour is that of its mirror reflection in daylight. They and ε are means over polarisations. The film is free-standing and has that mean ε, and the sunlight is AM1.5G. The sphere is far smaller than the wavelength, and a value for a range is a mean over photon energy.", "r²SCAN puts the filled d bands of Cu too high, so any transitions from them begin too low, in a true metal by some tenths of an eV.", "The lowest plasmon is taken as the first energy at which ε₁ rises through zero with an ε₂ under 2, or under 5 if that zero is sharp. The strongest peak of energy loss can lie far higher."], "values": {"unscreened_plasma_energy_of_free_electrons_eV": 6.39, "least_unscreened_plasma_energy_over_polarisations_eV": 3.46, "polarisation_of_plasmon_and_onset": "across c", "lowest_plasmon_eV": 3.38, "interband_onset_eV": null, "width_of_clear_window_above_plasmon_eV": 0.0, "reflectance_percent": {"450 nm": 51, "550 nm": 50, "633 nm": 70, "650 nm": 74}, "permittivity_at_633_nm": {"ε1": -6.9, "ε2": 4.7}, "interband_ε2": {"0.5 eV": 13, "0.75 eV": 7.8, "1 eV": 8.2, "1.25 eV": 13, "1.5 eV": 11, "2 eV": 4.4, "3 eV": 4.2, "5 eV": 5.9}, "plasmonic_quality_−ε1/ε2_at_633_nm": 1.5, "colour_CIELAB": {"L*": 78, "a*": 10, "b*": 3, "C*": 10}, "sunlight_absorbed_by_an_opaque_piece_percent": 31, "daylight_through_a_10_nm_film_percent": 51, "width_of_hyperbolic_range_eV": 0.07, "absorption_of_a_small_sphere_in_water_um2_per_um3": {"400 to 700 nm": 38, "700 to 1350 nm": 3.0}, "mean_interband_ε2_from_800_to_2500_nm": 10}, "structure": {"cell": {"a": 4.187, "c": 9.918}, "sites": [["Ca", "2c", "1/3", "2/3", 0.25], ["Cu", "4f", "1/3", "2/3", 0.5398], ["Ga", "2a", 0, 0, 0]], "relaxed_in": "r²SCAN", "starting_structure": "a calculated one from the Alexandria database"}, "ground_state": {"method": "r²SCAN", "program": "dft", "energy_above_hull_meV_per_atom": 8, "magnetic_order": "none"}, "notes_on_the_results": {"notes": ["The free electrons' plasma energy is 6.39 eV (7.4 across c and 3.5 along c). The plasmon is given for light polarised across c, where the crystal conducts best. With the transitions between bands, the lowest plasmon lies at 3.38 eV, where that polarisation's ε₁ rises through zero and ε₂, with the free electrons' part, is 3.1. With such a loss a zero counts only if its width is under a fifth of its energy, and this one's width is 0.58 eV. By axis, the lowest plasmons are: 3.38 eV across c and none under 8 eV (a zero at 0.78 eV is too damped) along c.", "Up to 8 eV, the mean ε₂ of the transitions between bands has local peaks of 17 at 1.4 eV, 6.6 at 2.4 eV, 8.6 at 4.3 eV and 3.6 at 7.6 eV. For light polarised across c, the ε₂ of the transitions between bands is already over 1 at 0.3 eV, the lowest energy that is looked at, so no onset is given. It is over 1 at the plasmon, so no clear window, in which it would stay under 1, opens there.", "At 633 nm, by axis, ε is −8.4 + 3.5i across c and −3.9 + 7.1i along c. Depending on the polarisation, it reflects 79% across c and 51% along c, a contrast of 28 points.", "Between 0.5 and 5 eV, a small sphere of it in water absorbs with its most prominent peak at 3.09 eV, where its cross-section for each volume is 78 μm² per μm³ and ε is −2.8 + 3.3i for the polarisation that absorbs most. The sphere's plasmon needs ε₁ near −3.5 and a small ε₂.", "From 0.93 eV to 1.00 eV the crystal is hyperbolic: ε₁ is negative for one polarisation and positive for another, and in both larger in size than ε₂. The loss matters least at 0.96 eV, where ε is −62 + 13i across c and 12 + 11i along c. Its lower end is set by the positive ε₁, and just beyond it ε is 9.6 + 9.7i along c. Its upper end is set by the positive ε₁, and just beyond it ε is 14 + 14i along c."]}, "run_times": {"this_property": ["r²SCAN single point with independent-particle optics (8 atoms, 605 k-points, 117 bands, k·p interpolation between the k-points): 92 s on 4 vCPUs (AMD EPYC)."]}}